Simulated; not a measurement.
{"formula": "KMnMo2O8", "space_group": "P-1", "property": "orbital make-up of the electronic states", "method": {"name": "r²SCAN+U (U = 1.7 eV on Mn and 2.7 eV on Mo), with Löwdin's projections of the states", "program": "our DFT code", "known_error": "In our tests on eleven compounds of Cr to Ni, VASP's U, which acts on other orbitals than our DFT code's, gave the d states 1 to 9 points more of the valence edge, in one made the lowest empty state another band's, and moved the d states' centre up by up to 0.4 eV and the anion's p down by up to 0.6 in the five where those were compared, while another choice of orbitals often changes a share by 10 to 60% of itself."}, "notes": ["Our DFT code projects the states on free atoms' orbitals, made orthogonal by Löwdin's method, and our own script averages over energy, so counts and shares are approximate.", "A shell's centre is the mean energy of the middle 80% of its filled states, over all its element's atoms, and its marks are the means around their 10% and 90% points. Its count includes its share of the bonds, so a formally empty shell has one too.", "What a shell has below the lowest energy that is counted, as in the 2s bands of N, O and F, is left out, so its count can be short.", "Energies are from the valence-band top, and states are counted down to −12 eV, or −17 for K 3p. A shell may have gaps between its marks, so its centre is a mean and needn't be a level. Weight in a distant band can pull a mark far out, and the centre too.", "The U lowers the filled states of the shell that it acts on and raises the empty ones, so these figures depend on its size.", "The shares of the highest filled and the lowest empty state are means over any states that are degenerate with them. Those within 0.3 eV can differ, since a flatter band nearby can outweigh that state.", "The rest of the states lies in shells that aren't named, such as most elements' outer s, or in no orbital, as between the atoms. Most metals' empty p shells aren't projected on, so their neighbours' counts and shares take in part of that weight.", "The remaining notes are on the crystal's structure and ground state.", "In our tests on oxides, the gap in r²SCAN with a U missed measured ones by 0.5 eV on average, and was about as often too wide as too narrow.", "r²SCAN+U can choose the wrong magnetic order, or give one to a crystal that really has none."], "caution": "The crystal's structure or ground state is in some doubt; see the notes after the results.", "values": {"filled_shells": {"K 3p": {"electrons_per_atom": 6.0, "centre_eV": -11.55, "lower_mark_eV": -11.6, "upper_mark_eV": -11.5}, "Mn 3d": {"electrons_per_atom": 4.8, "centre_eV": -3.52, "lower_mark_eV": -5.6, "upper_mark_eV": -0.8}, "Mo 4d": {"electrons_per_atom": 3.4, "centre_eV": -4.37, "lower_mark_eV": -5.5, "upper_mark_eV": -3.0}, "O 2p": {"electrons_per_atom": 4.8, "centre_eV": -2.83, "lower_mark_eV": -5.2, "upper_mark_eV": -1.3}}, "shares_within_0.3_eV_of_the_valence_band_top_percent": {"O 2p": 49, "Mn 3d": 40, "Mo 4d": 5, "the rest": 6}, "shares_within_0.3_eV_of_the_conduction_band_bottom_percent": {"Mn 3d": 49, "O 2p": 29, "Mo 4d": 13, "the rest": 9}, "shares_of_the_highest_filled_state_percent": {"O 2p": 51, "Mn 3d": 40, "Mo 4d": 3, "the rest": 6}, "shares_of_the_lowest_empty_state_percent": {"Mn 3d": 49, "O 2p": 28, "Mo 4d": 14, "the rest": 9}}, "structure": {"cell": {"a": 5.227, "b": 5.321, "c": 7.678, "alpha": 84.51, "beta": 87.4, "gamma": 67.42}, "sites": [["K", "1a", 0, 0, 0], ["Mn", "1b", 0, 0, 0.5], ["Mo", "2i", 0.3833, 0.3623, 0.2892], ["O", "2i", 0.2434, 0.7986, 0.6884], ["O", "2i", 0.2143, 0.2173, 0.4523], ["O", "2i", 0.267, 0.7148, 0.3129], ["O", "2i", 0.3045, 0.3201, 0.0817]], "relaxed_in": "r²SCAN+U (U = 1.7 eV on Mn and 2.7 eV on Mo)", "starting_structure": "a calculated one from the Open Quantum Materials Database"}, "ground_state": {"method": "r²SCAN+U", "program": "our DFT code", "energy_above_hull_meV_per_atom": 1, "magnetic_order": "antiferromagnetic"}, "notes_on_the_results": {"notes": ["The highest energy at which K 3p holds most of the states is −11.47 eV, and the next band begins 5.40 eV above that.", "The remaining notes are on the crystal's structure and ground state.", "The electrons with a U may settle in several states, and this is the lowest that a search found in this cell."]}, "run_times": {"this_property": ["Our DFT code, r²SCAN+U single point with density of states (24 atoms, 80 k-points, 560-point k-mesh for the density of states, spin-polarised): 5.0 min on 16 vCPUs (Intel Xeon)."]}}